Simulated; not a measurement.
{"material": "PdSb₂ on α-Ga₂O₃(0001)", "family": "contacts to zinc oxide and gallium oxide", "design": {"semiconductor": "alpha-Ga2O3", "face": "(0001)", "contact": "PdSb2"}, "name": "PdSb₂ on α-Ga₂O₃(0001)", "semiconductor": "alpha-Ga2O3", "semiconductor_face": "(0001)", "contact": "PdSb2", "contact_structure": "relaxed from COD 9012347", "contact_space_group": "Pa-3", "spin": "none, so any magnetic order is left out", "terminating_element": null, "segregated_element": null, "method": "Periodic cells of alternating semiconductor and contact, each with two interfaces and its own orientation of the contact, which takes the strain. The learned potential PET-MAD chose each cell's endings and arrangement. Our DFT code then relaxed all but the semiconductor's middle in r²SCAN (PAW, 480 eV). A barrier joins r²SCAN's Fermi level to the bulk's HSE06 band edges through the electrostatic potential in that middle, with spin–orbit coupling in the valence edge. It and the interface energy are means of the cell's two interfaces. The interface energy is against the bulk semiconductor and the strained contact, whose strain energy is the learned potential's, at the chemical potentials given, which are in the middle of any range that is left free, and against the pure element for any added atoms. That with no reservoir has each cell at the potentials that favour it least, of those that the two crystals allow. A relaxation has settled once its forces are under 0.12 eV/Å and the next step promises under 0.03 eV, or once they are under 0.35 eV/Å and two steps have gained under 0.03 eV.", "check_against_measurements": {"summary": "This method failed its comparison with measurements on such contacts. Against published electron barriers of 28 contacts on ZnO and β-Ga₂O₃, it was 0.57 eV off (root mean square), and 0.28 eV too low on average. The difference between two contacts was 0.75 eV off, which is worse than the 0.25 eV of predicting none, as it makes barriers vary with the metal far more than measured ones do. Compounds and interface energies are unchecked. That comparison came before the search was made to favour stoichiometric faces, and a rerun of most of its cases was still worse than predicting none. The calculated gaps of ZnO and β-Ga₂O₃ are only 2.50 and 4.19 eV, against a measured 3.35 (as quoted in Allen's thesis, University of Canterbury, 2008) and 4.88 (as quoted by Mock et al., Physical Review B 96, 245205, 2017), so hole barriers are probably too low. So these values are this method's, and aren't known to be a real contact's.", "properties": {}}, "notes": ["every interface is clean and at 0 K; the search lets the outer 3 to 4 Å of each crystal mix, which for a reactive metal can take up most or all of the contact, as that may be only 11 Å thick", "the search is short and can miss the lowest arrangement, and the barriers have no image lowering or band bending", "the k-mesh is shifted to leave out the zone's centre, so states at a band's very edge aren't sampled; a negative barrier means that the Fermi level lies in the band, and its size is rough", "VASP supplied the band edges' small steps from the k-mesh to the true extrema, and the spin–orbit shift", "in choosing the cells, any more or less O than a stoichiometric face has was priced at whichever end of the semiconductor's range of chemical potentials favours it least"], "electron_barrier_eV": 1.9, "hole_barrier_eV": 2.72, "hse06_band_gap_eV": 4.62, "interface_energy_J_per_m2": 1.54, "interface_energy_with_no_reservoir_J_per_m2": 1.55, "values_are": "means over the cells", "cells_without_a_result": 0, "barrier_standard_error_eV": 0.55, "barrier_standard_error_is": "from the difference between a cell's two interfaces", "chemical_potentials_against_the_elements_eV": {"Ga": -2.59, "O": -1.72, "Pd": -0.52, "Sb": -0.26}, "cells": [{"contact_face": "(111)", "contact_strains_percent": [-6.4, -6.4], "area_angstrom2": 64.5, "formula": "Ga60O90Pd14Sb28", "electron_barrier_eV": 1.91, "hole_barrier_eV": 2.71, "interface_energy_J_per_m2": 1.53, "rough_electron_barriers_at_the_semiconductors_upper_and_lower_faces_from_the_field_in_its_middle_eV": [2.72, 1.11], "depth_of_the_deepest_atom_whose_bonding_differs_from_the_bulks_angstrom": 5.1, "k_mesh": [4, 4, 1], "largest_force_eV_per_angstrom": 0.04, "relaxation_settled": true, "thickest_mixed_layer_angstrom": 0.0, "contact_atoms": 42, "contact_atoms_over_3.6_angstrom_from_the_semiconductors": 33, "structure_from_the_learned_potential": {"lattice_angstrom": [[0.0, 8.633, 0.0], [-7.476, -4.317, 0.0], [0.063, -2.038, 38.437]], "species": ["Sb", "Pd", "Pd", "Pd", "Pd", "Sb", "Pd", "Sb", "Sb", "Sb", "Sb", "Ga", "Ga", "Ga", "O", "O", "O", "O", "O", "O", "O", "O", "O", "Ga", "Ga", "Ga", "Ga", "Ga", "Ga", "O", "O", "O", "O", "O", "O", "O", "O", "O", "Ga", "Ga", "Ga", "Ga", "Ga", "Ga", "O", "O", "O", "O", "O", "O", "O", "O", "O", "Ga", "Ga", "Ga", "Ga", "Ga", "Ga", "O", "O", "O", "O", "O", "O", "O", "O", "O", "Ga", "Ga", "Ga", "Ga", "Ga", "Ga", "O", "O", "O", "O", "O", "O", "O", "O", "O", "Ga", "Ga", "Ga", "Ga", "Ga", "Ga", "O", "O", "O", "O", "O", "O", "O", "O", "O", "Ga", "Ga", "Ga", "Ga", "Ga", "Ga", "O", "O", "O", "O", "O", "O", "O", "O", "O", "Ga", "Ga", "Ga", "Ga", "Ga", "Ga", "O", "O", "O", "O", "O", "O", "O", "O", "O", "Ga", "Ga", "Ga", "Ga", "Ga", "Ga", "O", "O", "O", "O", "O", "O", "O", "O", "O", "Ga", "Ga", "Ga", "Ga", "Ga", "Ga", "O", "O", "O", "O", "O", "O", "O", "O", "O", "Ga", "Ga", "Ga", "Pd", "Sb", "Sb", "Sb", "Sb", "Sb", "Sb", "Pd", "Pd", "Pd", "Pd", "Sb", "Sb", "Sb", "Sb", "Sb", "Sb", "Sb", "Sb", "Sb", "Pd", "Pd", "Pd", "Pd", "Sb", "Sb", "Sb", "Sb", "Sb", "Sb", "Sb"], "cartesian_positions_angstrom": [[-7.554, 3.545, -14.098], [-6.265, -2.92, -13.736], [-2.615, -0.957, -13.577], [-6.319, 1.314, -13.656], [-2.428, 3.414, -13.617], [-5.092, -0.82, -12.611], [-3.855, 5.414, -12.399], [-1.224, 5.483, -12.081], [-4.585, 2.699, -12.121], [-0.485, 2.484, -12.043], [-2.725, 0.631, -11.202], [-5.004, 2.85, -9.495], [-0.018, 2.802, -9.447], [-2.627, -1.595, -8.706], [-3.449, 5.498, -9.152], [-5.887, 4.357, -9.026], [-0.808, 4.35, -8.93], [-5.742, -1.548, -8.998], [-5.934, 1.365, -8.989], [-0.836, 7.079, -8.944], [-3.26, 2.69, -8.928], [-0.981, 1.339, -8.902], [-3.345, 0.026, -9.276], [-2.501, 4.22, -8.13], [-7.504, 4.247, -8.092], [-5.032, -0.024, -8.141], [-5.019, 5.64, -7.874], [-7.471, 1.396, -7.762], [-2.467, 1.461, -7.621], [-1.714, 5.63, -6.773], [-4.024, 4.299, -6.768], [-6.729, 2.943, -6.723], [-6.675, -3.031, -6.739], [-3.935, -1.424, -7.137], [-6.442, -0.038, -6.714], [-1.57, -0.022, -6.742], [-1.72, 2.972, -6.688], [-4.202, 1.246, -6.747], [0.04, 2.843, -5.904], [-2.469, -1.469, -5.832], [-4.982, 2.884, -5.926], [-5.018, 0.076, -5.267], [-7.444, -4.325, -5.315], [-2.477, 4.296, -5.331], [-3.278, -0.145, -4.51], [-0.739, 1.554, -4.484], [-3.47, 2.865, -4.502], [-5.726, 4.186, -4.482], [-3.246, 5.875, -4.511], [-5.915, -1.438, -4.523], [-0.737, 4.183, -4.49], [-5.748, 1.602, -4.474], [-0.978, 7.206, -4.476], [-2.492, 1.439, -3.657], [-4.984, -2.878, -3.657], [0.0, 5.755, -3.657], [0.0, 2.878, -3.064], [-2.492, -1.439, -3.064], [-4.984, 2.878, -3.064], [-6.72, 0.128, -2.24], [-1.736, 2.75, -2.24], [-6.498, -2.878, -2.24], [-1.736, 0.128, -2.24], [-4.228, -1.567, -2.24], [-1.513, 5.755, -2.24], [-4.228, 4.445, -2.24], [-6.72, 2.75, -2.24], [-4.005, 1.439, -2.24], [-4.984, 0.0, -1.417], [-7.476, -4.316, -1.417], [-2.492, 4.316, -1.417], [-2.492, 1.439, -0.823], [-4.984, 5.755, -0.823], [-7.476, 1.439, -0.823], [-0.757, 1.311, 0.0], [-5.741, -1.311, 0.0], [-0.979, 4.316, 0.0], [-3.249, 5.627, 0.0], [-0.757, 7.322, 0.0], [-3.471, 0.0, 0.0], [-5.741, 1.311, 0.0], [-3.249, 3.006, 0.0], [-5.963, 4.316, 0.0], [0.0, 2.878, 0.823], [-2.492, -1.439, 0.823], [-4.984, 2.878, 0.823], [-4.984, 0.0, 1.417], [-7.476, -4.316, 1.417], [-2.492, 4.316, 1.417], [-4.228, 1.567, 2.24], [-6.72, -0.128, 2.24], [-4.005, -1.439, 2.24], [-6.72, -2.75, 2.24], [-1.736, -0.128, 2.24], [-6.498, 2.878, 2.24], [-1.736, 5.884, 2.24], [-4.228, 4.188, 2.24], [-1.513, 2.878, 2.24], [-2.492, 1.439, 3.064], [-4.984, -2.878, 3.064], [0.0, 5.755, 3.064], [0.0, 2.878, 3.657], [-2.492, -1.439, 3.657], [-4.984, 2.878, 3.657], [-5.741, -1.569, 4.478], [-3.246, 0.131, 4.479], [-5.964, 1.438, 4.478], [-0.755, 7.065, 4.478], [-5.74, 4.446, 4.478], [-0.982, 1.44, 4.478], [-3.248, 2.746, 4.479], [-0.756, 4.447, 4.479], [-3.471, 5.756, 4.477], [-4.983, -0.001, 5.298], [-7.477, -4.315, 5.298], [-2.494, 4.316, 5.298], [-2.492, 1.439, 5.91], [-4.984, -2.877, 5.907], [-0.0, 5.756, 5.904], [-6.726, -3.008, 6.714], [-3.999, 4.313, 6.713], [-4.227, -1.303, 6.713], [-1.727, 3.012, 6.721], [-1.512, -0.01, 6.722], [-6.717, 3.006, 6.72], [-4.236, 1.315, 6.723], [-6.499, -0.001, 6.721], [-1.736, 5.63, 6.722], [-7.47, -1.441, 7.544], [-4.985, 2.886, 7.545], [-2.498, -1.442, 7.545], [-7.472, 4.304, 8.132], [-2.483, 4.329, 8.132], [-4.999, 0.004, 8.132], [-0.778, 1.556, 8.957], [-3.448, 2.866, 8.957], [-3.249, -0.104, 8.957], [-5.946, -1.45, 8.961], [-5.739, 4.209, 8.962], [-3.267, 5.876, 8.962], [-5.761, 1.549, 9.003], [-0.951, 7.188, 9.004], [-0.765, 4.216, 9.004], [-2.493, 1.439, 9.844], [-4.984, -2.876, 9.966], [-7.476, 1.44, 10.022], [-7.473, -1.434, 10.316], [-4.988, 2.878, 10.317], [-2.49, 7.192, 10.318], [-4.261, 4.374, 11.192], [-6.543, -2.812, 11.191], [-4.149, -1.56, 11.194], [-4.039, 1.469, 11.22], [-1.693, 2.766, 11.22], [-1.743, 0.085, 11.222], [-1.563, 5.835, 11.255], [-6.762, 0.047, 11.253], [-6.626, 2.754, 11.257], [-2.52, 4.366, 11.624], [-7.42, 4.317, 11.63], [-5.011, -0.047, 11.629], [-2.488, 1.444, 12.977], [-4.372, 0.282, 14.324], [-2.545, 3.656, 14.33], [-0.544, 0.388, 14.329], [-7.311, -0.645, 15.224], [-5.748, 2.619, 15.218], [-1.879, 6.662, 15.216], [-3.778, 3.623, 16.749], [-7.47, 1.444, 16.858], [0.044, 1.461, 16.752], [-3.737, -0.768, 16.743], [-4.984, -2.88, 15.663], [-2.492, 1.439, 17.319], [-0.087, 7.924, 18.343], [-1.83, 4.591, 18.323], [-5.544, 0.444, 18.327], [-4.897, 3.63, 19.208], [-3.185, -1.748, 19.184], [-6.859, -1.872, 19.19], [-2.487, 1.429, 20.175], [-1.262, 7.89, 20.796], [-4.983, 5.772, 20.762], [-4.973, 1.442, 20.804], [-1.236, 3.6, 20.778], [0.015, 5.749, 21.469], [-5.067, -0.744, 22.37], [-6.759, 4.574, 22.289], [-3.076, 4.808, 22.321], [-2.426, -0.795, 23.322], [-0.641, 2.531, 23.2], [-4.28, 2.5, 23.351]]}, "structure_relaxed_in_r2scan": {"lattice_angstrom": [[0.0, 8.633, 0.0], [-7.476, -4.317, 0.0], [0.143, -1.972, 38.522]], "species": ["Sb", "Pd", "Pd", "Pd", "Pd", "Sb", "Pd", "Sb", "Sb", "Sb", "Sb", "Ga", "Ga", "Ga", "O", "O", "O", "O", "O", "O", "O", "O", "O", "Ga", "Ga", "Ga", "Ga", "Ga", "Ga", "O", "O", "O", "O", "O", "O", "O", "O", "O", "Ga", "Ga", "Ga", "Ga", "Ga", "Ga", "O", "O", "O", "O", "O", "O", "O", "O", "O", "Ga", "Ga", "Ga", "Ga", "Ga", "Ga", "O", "O", "O", "O", "O", "O", "O", "O", "O", "Ga", "Ga", "Ga", "Ga", "Ga", "Ga", "O", "O", "O", "O", "O", "O", "O", "O", "O", "Ga", "Ga", "Ga", "Ga", "Ga", "Ga", "O", "O", "O", "O", "O", "O", "O", "O", "O", "Ga", "Ga", "Ga", "Ga", "Ga", "Ga", "O", "O", "O", "O", "O", "O", "O", "O", "O", "Ga", "Ga", "Ga", "Ga", "Ga", "Ga", "O", "O", "O", "O", "O", "O", "O", "O", "O", "Ga", "Ga", "Ga", "Ga", "Ga", "Ga", "O", "O", "O", "O", "O", "O", "O", "O", "O", "Ga", "Ga", "Ga", "Ga", "Ga", "Ga", "O", "O", "O", "O", "O", "O", "O", "O", "O", "Ga", "Ga", "Ga", "Pd", "Sb", "Sb", "Sb", "Sb", "Sb", "Sb", "Pd", "Pd", "Pd", "Pd", "Sb", "Sb", "Sb", "Sb", "Sb", "Sb", "Sb", "Sb", "Sb", "Pd", "Pd", "Pd", "Pd", "Sb", "Sb", "Sb", "Sb", "Sb", "Sb", "Sb"], "cartesian_positions_angstrom": [[-7.574, 3.435, -14.15], [-6.285, -3.016, -13.783], [-2.629, -1.06, -13.516], [-6.333, 1.237, -13.665], [-2.428, 3.343, -13.592], [-5.138, -0.929, -12.618], [-3.93, 5.329, -12.402], [-1.282, 5.446, -12.124], [-4.669, 2.715, -12.119], [-0.513, 2.311, -12.03], [-2.827, 0.622, -11.238], [-5.01, 2.854, -9.5], [-0.022, 2.81, -9.483], [-2.622, -1.594, -8.685], [-3.452, 5.502, -9.122], [-5.887, 4.355, -8.994], [-0.806, 4.347, -8.907], [-5.757, -1.544, -8.966], [-5.928, 1.37, -8.966], [-0.834, 7.085, -8.921], [-3.267, 2.691, -8.916], [-0.986, 1.353, -8.884], [-3.347, 0.002, -9.301], [-2.5, 4.218, -8.122], [-7.51, 4.261, -8.081], [-5.034, -0.024, -8.133], [-5.022, 5.646, -7.866], [-7.47, 1.398, -7.759], [-2.464, 1.475, -7.61], [-1.716, 5.636, -6.759], [-4.025, 4.303, -6.754], [-6.732, 2.947, -6.707], [-6.678, -3.032, -6.721], [-3.937, -1.415, -7.121], [-6.441, -0.028, -6.697], [-1.576, -0.014, -6.734], [-1.722, 2.978, -6.672], [-4.199, 1.247, -6.741], [0.041, 2.849, -5.905], [-2.465, -1.464, -5.822], [-4.982, 2.883, -5.929], [-5.018, 0.079, -5.264], [-7.44, -4.322, -5.309], [-2.48, 4.297, -5.328], [-3.279, -0.144, -4.504], [-0.739, 1.555, -4.479], [-3.47, 2.865, -4.496], [-5.725, 4.187, -4.476], [-3.244, 5.876, -4.504], [-5.912, -1.436, -4.519], [-0.74, 4.186, -4.483], [-5.746, 1.601, -4.467], [-0.978, 7.209, -4.47], [-2.492, 1.439, -3.657], [-4.984, -2.878, -3.657], [0.0, 5.755, -3.657], [0.0, 2.878, -3.064], [-2.492, -1.439, -3.064], [-4.984, 2.878, -3.064], [-6.72, 0.128, -2.24], [-1.736, 2.75, -2.24], [-6.498, -2.878, -2.24], [-1.736, 0.128, -2.24], [-4.228, -1.567, -2.24], [-1.513, 5.755, -2.24], [-4.228, 4.445, -2.24], [-6.72, 2.75, -2.24], [-4.005, 1.439, -2.24], [-4.984, 0.0, -1.417], [-7.476, -4.316, -1.417], [-2.492, 4.316, -1.417], [-2.492, 1.439, -0.823], [-4.984, 5.755, -0.823], [-7.476, 1.439, -0.823], [-0.757, 1.311, 0.0], [-5.741, -1.311, 0.0], [-0.979, 4.316, 0.0], [-3.249, 5.627, 0.0], [-0.757, 7.322, 0.0], [-3.471, 0.0, 0.0], [-5.741, 1.311, 0.0], [-3.249, 3.006, 0.0], [-5.963, 4.316, 0.0], [0.0, 2.878, 0.823], [-2.492, -1.439, 0.823], [-4.984, 2.878, 0.823], [-4.984, 0.0, 1.417], [-7.476, -4.316, 1.417], [-2.492, 4.316, 1.417], [-4.228, 1.567, 2.24], [-6.72, -0.128, 2.24], [-4.005, -1.439, 2.24], [-6.72, -2.75, 2.24], [-1.736, -0.128, 2.24], [-6.498, 2.878, 2.24], [-1.736, 5.884, 2.24], [-4.228, 4.188, 2.24], [-1.513, 2.878, 2.24], [-2.492, 1.439, 3.064], [-4.984, -2.878, 3.064], [0.0, 5.755, 3.064], [0.0, 2.878, 3.657], [-2.492, -1.439, 3.657], [-4.984, 2.878, 3.657], [-5.741, -1.566, 4.469], [-3.248, 0.131, 4.47], [-5.965, 1.438, 4.47], [-0.756, 7.067, 4.47], [-5.742, 4.446, 4.469], [-0.982, 1.439, 4.47], [-3.248, 2.749, 4.47], [-0.758, 4.447, 4.47], [-3.472, 5.756, 4.469], [-4.984, 0.0, 5.297], [-7.477, -4.314, 5.297], [-2.494, 4.317, 5.296], [-2.494, 1.441, 5.905], [-4.986, -2.876, 5.905], [-0.002, 5.757, 5.903], [-6.728, -3.005, 6.701], [-4.003, 4.313, 6.701], [-4.228, -1.303, 6.701], [-1.729, 3.014, 6.709], [-1.515, -0.008, 6.708], [-6.718, 3.008, 6.707], [-4.238, 1.318, 6.708], [-6.502, -0.002, 6.708], [-1.74, 5.633, 6.708], [-7.474, -1.44, 7.54], [-4.988, 2.886, 7.538], [-2.5, -1.44, 7.539], [-7.474, 4.308, 8.126], [-2.488, 4.33, 8.126], [-5.001, 0.005, 8.127], [-0.783, 1.56, 8.941], [-3.451, 2.866, 8.94], [-3.252, -0.099, 8.937], [-5.951, -1.449, 8.944], [-5.741, 4.214, 8.944], [-3.272, 5.879, 8.946], [-5.764, 1.554, 8.98], [-0.956, 7.188, 8.981], [-0.767, 4.22, 8.985], [-2.496, 1.441, 9.844], [-4.989, -2.872, 9.957], [-7.479, 1.444, 10.006], [-7.481, -1.43, 10.306], [-4.991, 2.879, 10.303], [-2.494, 7.2, 10.304], [-4.265, 4.376, 11.174], [-6.55, -2.809, 11.175], [-4.152, -1.552, 11.175], [-4.043, 1.473, 11.201], [-1.698, 2.769, 11.208], [-1.751, 0.094, 11.195], [-1.57, 5.836, 11.232], [-6.757, 0.052, 11.228], [-6.635, 2.765, 11.226], [-2.525, 4.366, 11.605], [-7.433, 4.324, 11.611], [-5.01, -0.04, 11.624], [-2.508, 1.461, 12.987], [-4.36, 0.274, 14.355], [-2.601, 3.681, 14.355], [-0.559, 0.385, 14.324], [-7.354, -0.654, 15.272], [-5.752, 2.59, 15.283], [-1.835, 6.662, 15.288], [-3.804, 3.628, 16.835], [-7.462, 1.414, 16.925], [0.042, 1.441, 16.782], [-3.72, -0.772, 16.794], [-4.989, -2.907, 15.655], [-2.486, 1.475, 17.377], [-0.07, 7.895, 18.406], [-1.803, 4.58, 18.399], [-5.543, 0.426, 18.389], [-4.914, 3.597, 19.292], [-3.183, -1.796, 19.24], [-6.81, -1.906, 19.231], [-2.452, 1.413, 20.231], [-1.263, 7.863, 20.867], [-4.968, 5.727, 20.831], [-4.936, 1.414, 20.888], [-1.206, 3.581, 20.842], [0.038, 5.724, 21.503], [-5.015, -0.782, 22.439], [-6.753, 4.567, 22.344], [-3.055, 4.797, 22.402], [-2.397, -0.831, 23.444], [-0.579, 2.519, 23.27], [-4.194, 2.46, 23.412]]}}, {"contact_face": "(111)", "contact_strains_percent": [-6.4, -6.4], "area_angstrom2": 64.5, "formula": "Ga60O90Pd13Sb27", "electron_barrier_eV": 1.89, "hole_barrier_eV": 2.73, "interface_energy_J_per_m2": 1.54, "rough_electron_barriers_at_the_semiconductors_upper_and_lower_faces_from_the_field_in_its_middle_eV": [2.64, 1.14], "depth_of_the_deepest_atom_whose_bonding_differs_from_the_bulks_angstrom": 5.1, "k_mesh": [4, 4, 1], "largest_force_eV_per_angstrom": 0.094, "relaxation_settled": true, "thickest_mixed_layer_angstrom": 0.0, "contact_atoms": 40, "contact_atoms_over_3.6_angstrom_from_the_semiconductors": 31, "structure_from_the_learned_potential": {"lattice_angstrom": [[0.0, 8.633, 0.0], [-7.476, -4.317, 0.0], [3.087, 4.547, 37.823]], "species": ["Sb", "Sb", "Sb", "Sb", "Pd", "Pd", "Pd", "Pd", "Sb", "Pd", "Sb", "Sb", "Sb", "Sb", "Ga", "Ga", "Ga", "O", "O", "O", "O", "O", "O", "O", "O", "O", "Ga", "Ga", "Ga", "Ga", "Ga", "Ga", "O", "O", "O", "O", "O", "O", "O", "O", "O", "Ga", "Ga", "Ga", "Ga", "Ga", "Ga", "O", "O", "O", "O", "O", "O", "O", "O", "O", "Ga", "Ga", "Ga", "Ga", "Ga", "Ga", "O", "O", "O", "O", "O", "O", "O", "O", "O", "Ga", "Ga", "Ga", "Ga", "Ga", "Ga", "O", "O", "O", "O", "O", "O", "O", "O", "O", "Ga", "Ga", "Ga", "Ga", "Ga", "Ga", "O", "O", "O", "O", "O", "O", "O", "O", "O", "Ga", "Ga", "Ga", "Ga", "Ga", "Ga", "O", "O", "O", "O", "O", "O", "O", "O", "O", "Ga", "Ga", "Ga", "Ga", "Ga", "Ga", "O", "O", "O", "O", "O", "O", "O", "O", "O", "Ga", "Ga", "Ga", "Ga", "Ga", "Ga", "O", "O", "O", "O", "O", "O", "O", "O", "O", "Ga", "Ga", "Ga", "Ga", "Ga", "Ga", "O", "O", "O", "O", "O", "O", "O", "O", "O", "Ga", "Ga", "Ga", "Sb", "Sb", "Sb", "Sb", "Sb", "Pd", "Pd", "Pd", "Pd", "Sb", "Sb", "Sb", "Sb", "Sb", "Sb", "Sb", "Sb", "Sb", "Pd", "Pd", "Pd", "Pd", "Sb", "Sb", "Sb", "Sb"], "cartesian_positions_angstrom": [[-1.148, -0.236, -15.229], [-4.919, -0.34, -15.133], [-3.029, 2.921, -15.141], [-5.487, -3.48, -14.097], [-6.866, -1.338, -13.568], [-2.962, 5.161, -13.748], [-6.787, 2.959, -13.638], [-3.022, 0.712, -13.641], [-0.569, 5.181, -12.528], [-2.002, 2.944, -12.467], [-0.64, 0.72, -12.085], [-4.65, 2.319, -12.105], [-2.888, -1.442, -12.072], [-5.501, -0.469, -11.35], [-4.932, 2.944, -9.499], [-2.474, -1.412, -9.451], [-7.433, -1.529, -8.756], [-0.962, 1.332, -9.104], [-0.73, 7.128, -8.993], [-5.775, 4.485, -9.004], [-3.214, 2.852, -8.919], [-3.314, 0.13, -8.966], [-0.763, 4.397, -8.937], [-3.401, 5.731, -8.96], [-5.878, 1.499, -8.906], [-5.721, -1.223, -9.409], [0.012, 8.623, -8.157], [-2.445, 4.341, -8.1], [-4.953, 0.093, -8.067], [-2.488, 1.452, -7.763], [0.005, 5.802, -7.766], [-4.872, 5.706, -7.731], [-1.493, 0.047, -6.727], [-1.686, 2.983, -6.754], [-6.717, 3.101, -6.717], [-6.7, -2.608, -7.167], [-1.697, 5.66, -6.719], [-4.011, 4.345, -6.699], [-4.178, 1.334, -6.688], [-6.507, 0.054, -6.775], [-4.237, -1.319, -6.797], [0.013, 2.93, -5.845], [-2.507, -1.424, -5.931], [-4.978, 2.896, -5.902], [-4.97, 0.03, -5.313], [-7.536, -4.391, -5.264], [-2.497, 4.341, -5.312], [-3.242, -0.13, -4.498], [-0.726, 1.557, -4.519], [-3.467, 2.896, -4.477], [-5.771, 4.228, -4.519], [-3.26, 5.9, -4.492], [-5.954, -1.424, -4.514], [-0.763, 4.185, -4.477], [-5.747, 1.587, -4.488], [-1.004, 7.169, -4.463], [-2.492, 1.439, -3.657], [-4.984, -2.878, -3.657], [0.0, 5.755, -3.657], [0.0, 2.878, -3.064], [-2.492, -1.439, -3.064], [-4.984, 2.878, -3.064], [-6.72, 0.128, -2.24], [-1.736, 2.75, -2.24], [-6.498, -2.878, -2.24], [-1.736, 0.128, -2.24], [-4.228, -1.567, -2.24], [-1.513, 5.755, -2.24], [-4.228, 4.445, -2.24], [-6.72, 2.75, -2.24], [-4.005, 1.439, -2.24], [-4.984, 0.0, -1.417], [-7.476, -4.316, -1.417], [-2.492, 4.316, -1.417], [-2.492, 1.439, -0.823], [-4.984, 5.755, -0.823], [-7.476, 1.439, -0.823], [-0.757, 1.311, 0.0], [-5.741, -1.311, 0.0], [-0.979, 4.316, 0.0], [-3.249, 5.627, 0.0], [-0.757, 7.322, 0.0], [-3.471, 0.0, 0.0], [-5.741, 1.311, 0.0], [-3.249, 3.006, 0.0], [-5.963, 4.316, 0.0], [0.0, 2.878, 0.823], [-2.492, -1.439, 0.823], [-4.984, 2.878, 0.823], [-4.984, 0.0, 1.417], [-7.476, -4.316, 1.417], [-2.492, 4.316, 1.417], [-4.228, 1.567, 2.24], [-6.72, -0.128, 2.24], [-4.005, -1.439, 2.24], [-6.72, -2.75, 2.24], [-1.736, -0.128, 2.24], [-6.498, 2.878, 2.24], [-1.736, 5.884, 2.24], [-4.228, 4.188, 2.24], [-1.513, 2.878, 2.24], [-2.492, 1.439, 3.064], [-4.984, -2.878, 3.064], [0.0, 5.755, 3.064], [0.0, 2.878, 3.657], [-2.492, -1.439, 3.657], [-4.984, 2.878, 3.657], [-5.742, -1.569, 4.483], [-3.248, 0.13, 4.482], [-5.963, 1.438, 4.482], [-0.757, 7.062, 4.478], [-5.739, 4.447, 4.478], [-0.981, 1.441, 4.477], [-3.248, 2.747, 4.479], [-0.753, 4.447, 4.477], [-3.472, 5.755, 4.475], [-4.984, -0.001, 5.304], [-7.478, -4.316, 5.303], [-2.491, 4.317, 5.281], [-2.494, 1.443, 5.912], [-4.986, -2.881, 5.909], [0.004, 5.755, 5.911], [-1.51, -0.002, 6.71], [-1.745, 5.63, 6.71], [-4.224, -1.31, 6.719], [-6.718, 3.01, 6.714], [-4.002, 4.301, 6.712], [-6.722, -3.008, 6.716], [-1.722, 3.015, 6.72], [-4.235, 1.32, 6.727], [-6.502, -0.008, 6.732], [-2.486, -1.431, 7.533], [-4.995, 2.885, 7.562], [-7.472, -1.454, 7.568], [-2.49, 4.316, 8.089], [-4.99, 0.003, 8.143], [-0.002, 0.002, 8.147], [-3.242, -0.099, 8.943], [-5.952, -1.447, 8.964], [-0.959, 7.175, 8.959], [-5.763, 1.565, 8.972], [-0.778, 1.561, 8.97], [-5.738, 4.21, 8.969], [-3.269, 5.835, 9.001], [-3.42, 2.889, 9.02], [-0.798, 4.234, 9.037], [-5.008, -2.878, 9.984], [-2.488, 1.424, 9.985], [-7.454, 1.46, 9.997], [-2.494, -1.411, 10.276], [-7.455, -1.445, 10.346], [-5.014, 2.872, 10.339], [-4.152, -1.553, 11.175], [-4.069, 1.487, 11.214], [-6.741, 0.068, 11.226], [-1.763, 0.052, 11.209], [-6.539, -2.824, 11.226], [-6.666, 2.792, 11.242], [-1.57, 5.838, 11.248], [-4.262, 4.368, 11.248], [-1.649, 2.739, 11.256], [-2.488, 4.302, 11.147], [-4.989, -0.018, 11.654], [-7.487, -4.285, 11.706], [-2.403, 6.482, 13.765], [-4.516, -0.178, 14.38], [-0.458, -0.091, 14.435], [-4.154, 2.697, 14.156], [-1.257, 3.301, 14.62], [-2.444, 1.124, 15.917], [-6.076, 3.242, 16.125], [-2.381, 5.355, 16.225], [-6.236, -1.119, 16.19], [-4.87, 5.434, 15.46], [-7.35, 1.121, 16.707], [-4.263, 2.047, 17.653], [-0.671, 2.135, 17.697], [-2.363, -1.011, 17.587], [-3.028, 4.385, 18.614], [-6.728, 4.182, 18.588], [-5.006, -1.112, 18.586], [-7.434, 1.046, 19.556], [-4.929, 5.376, 20.14], [-1.218, 3.197, 20.179], [-4.926, 1.064, 20.17], [-1.222, 7.523, 20.14], [-2.45, 1.031, 20.852], [-6.84, -2.309, 21.672], [-3.135, 6.508, 21.742], [-4.794, 3.25, 21.72]]}, "structure_relaxed_in_r2scan": {"lattice_angstrom": [[0.0, 8.633, 0.0], [-7.476, -4.317, 0.0], [3.173, 4.516, 37.891]], "species": ["Sb", "Sb", "Sb", "Sb", "Pd", "Pd", "Pd", "Pd", "Sb", "Pd", "Sb", "Sb", "Sb", "Sb", "Ga", "Ga", "Ga", "O", "O", "O", "O", "O", "O", "O", "O", "O", "Ga", "Ga", "Ga", "Ga", "Ga", "Ga", "O", "O", "O", "O", "O", "O", "O", "O", "O", "Ga", "Ga", "Ga", "Ga", "Ga", "Ga", "O", "O", "O", "O", "O", "O", "O", "O", "O", "Ga", "Ga", "Ga", "Ga", "Ga", "Ga", "O", "O", "O", "O", "O", "O", "O", "O", "O", "Ga", "Ga", "Ga", "Ga", "Ga", "Ga", "O", "O", "O", "O", "O", "O", "O", "O", "O", "Ga", "Ga", "Ga", "Ga", "Ga", "Ga", "O", "O", "O", "O", "O", "O", "O", "O", "O", "Ga", "Ga", "Ga", "Ga", "Ga", "Ga", "O", "O", "O", "O", "O", "O", "O", "O", "O", "Ga", "Ga", "Ga", "Ga", "Ga", "Ga", "O", "O", "O", "O", "O", "O", "O", "O", "O", "Ga", "Ga", "Ga", "Ga", "Ga", "Ga", "O", "O", "O", "O", "O", "O", "O", "O", "O", "Ga", "Ga", "Ga", "Ga", "Ga", "Ga", "O", "O", "O", "O", "O", "O", "O", "O", "O", "Ga", "Ga", "Ga", "Sb", "Sb", "Sb", "Sb", "Sb", "Pd", "Pd", "Pd", "Pd", "Sb", "Sb", "Sb", "Sb", "Sb", "Sb", "Sb", "Sb", "Sb", "Pd", "Pd", "Pd", "Pd", "Sb", "Sb", "Sb", "Sb"], "cartesian_positions_angstrom": [[-1.242, -0.258, -15.288], [-5.048, -0.338, -15.122], [-3.141, 2.853, -15.162], [-5.579, -3.473, -14.167], [-7.008, -1.378, -13.579], [-3.06, 5.104, -13.768], [-6.859, 2.973, -13.661], [-3.099, 0.664, -13.64], [-0.669, 5.166, -12.618], [-2.114, 2.935, -12.433], [-0.72, 0.692, -12.196], [-4.722, 2.3, -12.096], [-3.03, -1.509, -12.069], [-5.568, -0.487, -11.366], [-4.928, 2.942, -9.498], [-2.469, -1.414, -9.484], [-7.428, -1.522, -8.722], [-0.952, 1.338, -9.084], [-0.736, 7.131, -8.969], [-5.764, 4.482, -8.981], [-3.214, 2.851, -8.899], [-3.303, 0.123, -8.949], [-0.759, 4.401, -8.922], [-3.391, 5.734, -8.94], [-5.869, 1.502, -8.882], [-5.726, -1.221, -9.399], [0.02, 8.624, -8.148], [-2.441, 4.341, -8.094], [-4.943, 0.092, -8.06], [-2.482, 1.447, -7.763], [0.009, 5.805, -7.764], [-4.864, 5.707, -7.729], [-1.485, 0.054, -6.709], [-1.683, 2.977, -6.742], [-6.714, 3.1, -6.704], [-6.691, -2.613, -7.145], [-1.694, 5.658, -6.706], [-4.007, 4.348, -6.685], [-4.175, 1.332, -6.679], [-6.505, 0.052, -6.765], [-4.239, -1.32, -6.782], [0.014, 2.932, -5.834], [-2.503, -1.421, -5.935], [-4.975, 2.895, -5.903], [-4.966, 0.03, -5.31], [-7.536, -4.393, -5.259], [-2.496, 4.343, -5.31], [-3.241, -0.129, -4.489], [-0.72, 1.557, -4.508], [-3.466, 2.897, -4.47], [-5.772, 4.23, -4.512], [-3.259, 5.9, -4.486], [-5.954, -1.422, -4.505], [-0.763, 4.186, -4.471], [-5.746, 1.586, -4.483], [-1.004, 7.169, -4.456], [-2.492, 1.439, -3.657], [-4.984, -2.878, -3.657], [0.0, 5.755, -3.657], [0.0, 2.878, -3.064], [-2.492, -1.439, -3.064], [-4.984, 2.878, -3.064], [-6.72, 0.128, -2.24], [-1.736, 2.75, -2.24], [-6.498, -2.878, -2.24], [-1.736, 0.128, -2.24], [-4.228, -1.567, -2.24], [-1.513, 5.755, -2.24], [-4.228, 4.445, -2.24], [-6.72, 2.75, -2.24], [-4.005, 1.439, -2.24], [-4.984, 0.0, -1.417], [-7.476, -4.316, -1.417], [-2.492, 4.316, -1.417], [-2.492, 1.439, -0.823], [-4.984, 5.755, -0.823], [-7.476, 1.439, -0.823], [-0.757, 1.311, 0.0], [-5.741, -1.311, 0.0], [-0.979, 4.316, 0.0], [-3.249, 5.627, 0.0], [-0.757, 7.322, 0.0], [-3.471, 0.0, 0.0], [-5.741, 1.311, 0.0], [-3.249, 3.006, 0.0], [-5.963, 4.316, 0.0], [0.0, 2.878, 0.823], [-2.492, -1.439, 0.823], [-4.984, 2.878, 0.823], [-4.984, 0.0, 1.417], [-7.476, -4.316, 1.417], [-2.492, 4.316, 1.417], [-4.228, 1.567, 2.24], [-6.72, -0.128, 2.24], [-4.005, -1.439, 2.24], [-6.72, -2.75, 2.24], [-1.736, -0.128, 2.24], [-6.498, 2.878, 2.24], [-1.736, 5.884, 2.24], [-4.228, 4.188, 2.24], [-1.513, 2.878, 2.24], [-2.492, 1.439, 3.064], [-4.984, -2.878, 3.064], [0.0, 5.755, 3.064], [0.0, 2.878, 3.657], [-2.492, -1.439, 3.657], [-4.984, 2.878, 3.657], [-5.74, -1.564, 4.475], [-3.25, 0.131, 4.475], [-5.961, 1.437, 4.475], [-0.756, 7.066, 4.469], [-5.74, 4.447, 4.47], [-0.981, 1.442, 4.469], [-3.247, 2.749, 4.47], [-0.753, 4.448, 4.468], [-3.474, 5.757, 4.468], [-4.983, 0.001, 5.304], [-7.477, -4.313, 5.3], [-2.49, 4.32, 5.272], [-2.493, 1.446, 5.908], [-4.986, -2.876, 5.906], [0.007, 5.758, 5.906], [-1.509, 0.005, 6.697], [-1.745, 5.637, 6.693], [-4.22, -1.307, 6.71], [-6.718, 3.014, 6.7], [-4.003, 4.303, 6.698], [-6.722, -3.004, 6.705], [-1.721, 3.021, 6.704], [-4.233, 1.329, 6.717], [-6.505, -0.004, 6.724], [-2.481, -1.424, 7.523], [-4.999, 2.891, 7.551], [-7.472, -1.451, 7.561], [-2.489, 4.324, 8.064], [-4.986, 0.008, 8.137], [0.001, 0.01, 8.144], [-3.24, -0.084, 8.931], [-5.95, -1.443, 8.95], [-0.958, 7.181, 8.932], [-5.757, 1.572, 8.958], [-0.775, 1.57, 8.952], [-5.731, 4.219, 8.945], [-3.268, 5.843, 8.981], [-3.41, 2.901, 9.01], [-0.801, 4.246, 9.019], [-5.008, -2.87, 9.98], [-2.48, 1.433, 9.984], [-7.449, 1.472, 9.984], [-2.489, -1.395, 10.254], [-7.449, -1.442, 10.334], [-5.016, 2.884, 10.32], [-4.148, -1.532, 11.154], [-4.066, 1.506, 11.21], [-6.732, 0.074, 11.202], [-1.756, 0.061, 11.19], [-6.545, -2.829, 11.211], [-6.664, 2.804, 11.222], [-1.566, 5.84, 11.185], [-4.258, 4.38, 11.21], [-1.643, 2.752, 11.233], [-2.486, 4.306, 11.061], [-4.985, -0.002, 11.644], [-7.49, -4.284, 11.74], [-2.461, 6.316, 13.728], [-4.488, -0.199, 14.399], [-0.528, -0.24, 14.457], [-4.204, 2.669, 14.156], [-1.292, 3.244, 14.637], [-2.465, 1.043, 15.961], [-6.055, 3.186, 16.136], [-2.385, 5.262, 16.258], [-6.207, -1.149, 16.222], [-4.852, 5.406, 15.406], [-7.364, 1.07, 16.742], [-4.241, 2.038, 17.705], [-0.681, 2.126, 17.698], [-2.379, -1.1, 17.631], [-3.056, 4.369, 18.676], [-6.769, 4.169, 18.59], [-5.009, -1.186, 18.62], [-7.433, 1.022, 19.597], [-4.99, 5.307, 20.18], [-1.23, 3.19, 20.236], [-4.926, 1.02, 20.178], [-1.238, 7.487, 20.177], [-2.448, 1.008, 20.864], [-6.85, -2.358, 21.726], [-3.166, 6.44, 21.768], [-4.845, 3.198, 21.754]]}}], "run_times": ["structure search with the learned potential PET-MAD, 2 runs (190 to 192 atoms): 800 to 821 s each on 16 vCPUs (AMD EPYC).", "r²SCAN relaxation in our DFT code, 2 runs (190 to 192 atoms): 814 to 893 s each on 16 vCPUs (Intel Xeon).", "r²SCAN single point in our DFT code (192 atoms): 3,055 s on 16 vCPUs (Intel Xeon).", "r²SCAN single point in our DFT code (190 atoms): 390 s on 16 vCPUs (Intel Xeon)."]}